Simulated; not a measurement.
{"material": "amorphous B₀.₉Hf₀.₁O₁.₅₅ on GaN", "family": "amorphous insulators on GaN and silicon carbide", "design": {"channel": "GaN", "host": "B", "guest": "Hf", "share": 0.1, "nitrogen": 0}, "what": "one periodic stack of amorphous B₀.₉Hf₀.₁O₁.₅₅ and GaN(0001), with two interfaces", "formula": "Ga120Hf5B46H18N120O88", "method": "Quenched from the melt with the learned potential PET-MAD, and partly relaxed in r²SCAN with the channel's inner planes held. The barriers use this stack's line-up, HSE06 edges for the channel, and dielectric-dependent PBE0 edges for the vibrating glass. The channel is two mirrored halves, whose backs are capped with hydrogen and face each other across a gap.", "check_against_measurements": {"summary": "Barriers for holes were compared with 18 photoemission values from three groups, mostly of simple oxides on GaN. A change of insulator within one group's values was 0.63 eV off, against 1.03 eV for predicting no change, but among the metal oxides alone it was hardly better than predicting no change. Barriers for electrons failed the same check (1.6 eV off, no better than no change), and oxynitrides, the interface's own dipole and the other properties are unchecked.", "properties": {"barrier for holes": {"bar": "missed, with an error in a change of 0.63 eV, where 0.5 was allowed and predicting no change gives 1.03", "least_change_taken_as_resolved": "0.65 eV"}}, "failed": {"barrier for electrons": "an error in a change of 1.63 eV, against a bar of 0.50 and 1.60 for predicting no change"}}, "caveats": ["The hybrid's gaps of these glasses can miss those of real films by about 2 eV either way. Silica's is 9.9 eV against a measured 8.9 (Afanas'ev and Stesmans, 2000), and MgO's barriers on GaN are 2.3 eV for holes and 0.1 for electrons, against a measured 1.2 and 2.8 (Supardan and colleagues, 2019)."], "caution": "Some of these results are doubtful; see the notes after them.", "quench_ps": 13.8, "barriers_ev": {"electrons": 4.424, "holes": 1.891}, "r2scan_gap_at_one_k_point_ev": 1.772, "largest_force_left_ev_angstrom": 0.179, "structure_from_learned_potential": {"lattice_angstrom": [[9.567, 5.524, 0.0], [-9.567, 5.524, 0.0], [0.0, 0.0, 48.354]], "sites_fractional": [["Ga", 0.9959, 0.4974, 0.5793], ["Ga", 0.167, 0.831, 0.5783], ["Ga", 0.0015, 0.9968, 0.578], ["Ga", 0.1623, 0.3343, 0.5795], ["Ga", 0.3299, 0.6716, 0.5805], ["Ga", 0.3338, 0.1642, 0.5786], ["Ga", 0.4959, 0.4941, 0.5805], ["Ga", 0.6649, 0.8321, 0.5804], ["Ga", 0.5026, 0.0055, 0.5796], ["Ga", 0.6734, 0.3301, 0.5786], ["Ga", 0.8342, 0.6705, 0.5796], ["Ga", 0.829, 0.1539, 0.5812], ["N", 0.1607, 0.6614, 0.5658], ["N", 0.3335, 0.9999, 0.5661], ["N", 0.1672, 0.1682, 0.5669], ["N", 0.332, 0.5026, 0.5679], ["N", 0.4994, 0.8363, 0.5672], ["N", 0.5038, 0.3303, 0.5674], ["N", 0.6613, 0.6622, 0.568], ["N", 0.8348, 0.994, 0.5661], ["N", 0.6714, 0.1654, 0.5656], ["N", 0.8304, 0.5023, 0.5667], ["N", 0.0018, 0.832, 0.5654], ["N", 0.9922, 0.3267, 0.5671], ["Ga", 0.1659, 0.6657, 0.5261], ["Ga", 0.3337, 0.9999, 0.5261], ["Ga", 0.1665, 0.167, 0.5263], ["Ga", 0.3331, 0.5009, 0.527], ["Ga", 0.5, 0.8338, 0.5269], ["Ga", 0.501, 0.3332, 0.5265], ["Ga", 0.6659, 0.6663, 0.527], ["Ga", 0.8333, 0.9996, 0.5263], ["Ga", 0.6677, 0.1662, 0.526], ["Ga", 0.8332, 0.5006, 0.5263], ["Ga", 0.0003, 0.833, 0.5257], ["Ga", 0.9981, 0.3318, 0.5268], ["N", 0.0, 0.5, 0.5133], ["N", 0.1667, 0.8333, 0.5133], ["N", 0.0, 0.0, 0.5133], ["N", 0.1667, 0.3333, 0.5133], ["N", 0.3333, 0.6667, 0.5133], ["N", 0.3333, 0.1667, 0.5133], ["N", 0.5, 0.5, 0.5133], ["N", 0.6667, 0.8333, 0.5133], ["N", 0.5, 0.0, 0.5133], ["N", 0.6667, 0.3333, 0.5133], ["N", 0.8333, 0.6667, 0.5133], ["N", 0.8333, 0.1667, 0.5133], ["Ga", 0.0, 0.5, 0.4728], ["Ga", 0.1667, 0.8333, 0.4728], ["Ga", 0.0, 0.0, 0.4728], ["Ga", 0.1667, 0.3333, 0.4728], ["Ga", 0.3333, 0.6667, 0.4728], ["Ga", 0.3333, 0.1667, 0.4728], ["Ga", 0.5, 0.5, 0.4728], ["Ga", 0.6667, 0.8333, 0.4728], ["Ga", 0.5, 0.0, 0.4728], ["Ga", 0.6667, 0.3333, 0.4728], ["Ga", 0.8333, 0.6667, 0.4728], ["Ga", 0.8333, 0.1667, 0.4728], ["N", 0.1667, 0.6667, 0.4596], ["N", 0.3333, 1.0, 0.4596], ["N", 0.1667, 0.1667, 0.4596], ["N", 0.3333, 0.5, 0.4596], ["N", 0.5, 0.8333, 0.4596], ["N", 0.5, 0.3333, 0.4596], ["N", 0.6667, 0.6667, 0.4596], ["N", 0.8333, 1.0, 0.4596], ["N", 0.6667, 0.1667, 0.4596], ["N", 0.8333, 0.5, 0.4596], ["N", 0.0, 0.8333, 0.4596], ["N", 1.0, 0.3333, 0.4596], ["Ga", 0.1667, 0.6667, 0.4191], ["Ga", 0.3333, 1.0, 0.4191], ["Ga", 0.1667, 0.1667, 0.4191], ["Ga", 0.3333, 0.5, 0.4191], ["Ga", 0.5, 0.8333, 0.4191], ["Ga", 0.5, 0.3333, 0.4191], ["Ga", 0.6667, 0.6667, 0.4191], ["Ga", 0.8333, 1.0, 0.4191], ["Ga", 0.6667, 0.1667, 0.4191], ["Ga", 0.8333, 0.5, 0.4191], ["Ga", 0.0, 0.8333, 0.4191], ["Ga", 1.0, 0.3333, 0.4191], ["N", 0.0, 0.5, 0.4059], ["N", 0.1667, 0.8333, 0.4059], ["N", 0.0, 0.0, 0.4059], ["N", 0.1667, 0.3333, 0.4059], ["N", 0.3333, 0.6667, 0.4059], ["N", 0.3333, 0.1667, 0.4059], ["N", 0.5, 0.5, 0.4059], ["N", 0.6667, 0.8333, 0.4059], ["N", 0.5, 0.0, 0.4059], ["N", 0.6667, 0.3333, 0.4059], ["N", 0.8333, 0.6667, 0.4059], ["N", 0.8333, 0.1667, 0.4059], ["Ga", 0.0, 0.5, 0.3654], ["Ga", 0.1667, 0.8333, 0.3654], ["Ga", 0.0, 0.0, 0.3654], ["Ga", 0.1667, 0.3333, 0.3654], ["Ga", 0.3333, 0.6667, 0.3654], ["Ga", 0.3333, 0.1667, 0.3654], ["Ga", 0.5, 0.5, 0.3654], ["Ga", 0.6667, 0.8333, 0.3654], ["Ga", 0.5, 0.0, 0.3654], ["Ga", 0.6667, 0.3333, 0.3654], ["Ga", 0.8333, 0.6667, 0.3654], ["Ga", 0.8333, 0.1667, 0.3654], ["N", 0.1667, 0.6667, 0.3522], ["N", 0.3333, 1.0, 0.3522], ["N", 0.1667, 0.1667, 0.3522], ["N", 0.3333, 0.5, 0.3522], ["N", 0.5, 0.8333, 0.3522], ["N", 0.5, 0.3333, 0.3522], ["N", 0.6667, 0.6667, 0.3522], ["N", 0.8333, 1.0, 0.3522], ["N", 0.6667, 0.1667, 0.3522], ["N", 0.8333, 0.5, 0.3522], ["N", 0.0, 0.8333, 0.3522], ["N", 1.0, 0.3333, 0.3522], ["H", 0.3333, 1.0, 0.3311], ["H", 0.1667, 0.1667, 0.3311], ["H", 0.3333, 0.5, 0.3311], ["H", 0.5, 0.8333, 0.3311], ["H", 0.6667, 0.6667, 0.3311], ["H", 0.6667, 0.1667, 0.3311], ["H", 0.8333, 0.5, 0.3311], ["H", 0.0, 0.8333, 0.3311], ["H", 1.0, 0.3333, 0.3311], ["Ga", 0.9956, 0.4988, 0.0054], ["Ga", 0.1651, 0.8336, 0.0002], ["Ga", 0.0008, 0.9994, 0.0005], ["Ga", 0.166, 0.3323, 0.9998], ["Ga", 0.3369, 0.6603, 0.9988], ["Ga", 0.3349, 0.1715, 0.0001], ["Ga", 0.4991, 0.5009, 0.9997], ["Ga", 0.6652, 0.8328, 0.0004], ["Ga", 0.5022, 0.9951, 0.0014], ["Ga", 0.6752, 0.3358, 0.9993], ["Ga", 0.8324, 0.6685, 0.0019], ["Ga", 0.8367, 0.1648, 0.0007], ["N", 0.1686, 0.6664, 0.0113], ["N", 0.3354, 0.9998, 0.0121], ["N", 0.1642, 0.1668, 0.0137], ["N", 0.3299, 0.4941, 0.0141], ["N", 0.4963, 0.8284, 0.0141], ["N", 0.5073, 0.3358, 0.0121], ["N", 0.6657, 0.6673, 0.0135], ["N", 0.8341, 0.9976, 0.0136], ["N", 0.6681, 0.1641, 0.0127], ["N", 0.8337, 0.504, 0.015], ["N", 0.0025, 0.8347, 0.0151], ["N", 0.9997, 0.3348, 0.0141], ["Ga", 0.1687, 0.668, 0.0535], ["Ga", 0.3336, 0.0002, 0.0533], ["Ga", 0.1659, 0.1666, 0.0537], ["Ga", 0.3328, 0.499, 0.0537], ["Ga", 0.4996, 0.8323, 0.0539], ["Ga", 0.5013, 0.3342, 0.053], ["Ga", 0.6661, 0.6668, 0.0537], ["Ga", 0.8336, 0.9992, 0.0537], ["Ga", 0.6671, 0.1666, 0.0535], ["Ga", 0.8323, 0.5005, 0.0549], ["Ga", 0.0004, 0.8339, 0.0544], ["Ga", 0.0005, 0.3325, 0.0544], ["N", 0.0, 0.5, 0.0669], ["N", 0.1667, 0.8333, 0.0669], ["N", 0.0, 0.0, 0.0669], ["N", 0.1667, 0.3333, 0.0669], ["N", 0.3333, 0.6667, 0.0669], ["N", 0.3333, 0.1667, 0.0669], ["N", 0.5, 0.5, 0.0669], ["N", 0.6667, 0.8333, 0.0669], ["N", 0.5, 0.0, 0.0669], ["N", 0.6667, 0.3333, 0.0669], ["N", 0.8333, 0.6667, 0.0669], ["N", 0.8333, 0.1667, 0.0669], ["Ga", 0.0, 0.5, 0.1074], ["Ga", 0.1667, 0.8333, 0.1074], ["Ga", 0.0, 0.0, 0.1074], ["Ga", 0.1667, 0.3333, 0.1074], ["Ga", 0.3333, 0.6667, 0.1074], ["Ga", 0.3333, 0.1667, 0.1074], ["Ga", 0.5, 0.5, 0.1074], ["Ga", 0.6667, 0.8333, 0.1074], ["Ga", 0.5, 0.0, 0.1074], ["Ga", 0.6667, 0.3333, 0.1074], ["Ga", 0.8333, 0.6667, 0.1074], ["Ga", 0.8333, 0.1667, 0.1074], ["N", 0.1667, 0.6667, 0.1207], ["N", 0.3333, 1.0, 0.1207], ["N", 0.1667, 0.1667, 0.1207], ["N", 0.3333, 0.5, 0.1207], ["N", 0.5, 0.8333, 0.1207], ["N", 0.5, 0.3333, 0.1207], ["N", 0.6667, 0.6667, 0.1207], ["N", 0.8333, 1.0, 0.1207], ["N", 0.6667, 0.1667, 0.1207], ["N", 0.8333, 0.5, 0.1207], ["N", 0.0, 0.8333, 0.1207], ["N", 1.0, 0.3333, 0.1207], ["Ga", 0.1667, 0.6667, 0.1611], ["Ga", 0.3333, 1.0, 0.1611], ["Ga", 0.1667, 0.1667, 0.1611], ["Ga", 0.3333, 0.5, 0.1611], ["Ga", 0.5, 0.8333, 0.1611], ["Ga", 0.5, 0.3333, 0.1611], ["Ga", 0.6667, 0.6667, 0.1611], ["Ga", 0.8333, 1.0, 0.1611], ["Ga", 0.6667, 0.1667, 0.1611], ["Ga", 0.8333, 0.5, 0.1611], ["Ga", 0.0, 0.8333, 0.1611], ["Ga", 1.0, 0.3333, 0.1611], ["N", 0.0, 0.5, 0.1744], ["N", 0.1667, 0.8333, 0.1744], ["N", 0.0, 0.0, 0.1744], ["N", 0.1667, 0.3333, 0.1744], ["N", 0.3333, 0.6667, 0.1744], ["N", 0.3333, 0.1667, 0.1744], ["N", 0.5, 0.5, 0.1744], ["N", 0.6667, 0.8333, 0.1744], ["N", 0.5, 0.0, 0.1744], ["N", 0.6667, 0.3333, 0.1744], ["N", 0.8333, 0.6667, 0.1744], ["N", 0.8333, 0.1667, 0.1744], ["Ga", 0.0, 0.5, 0.2148], ["Ga", 0.1667, 0.8333, 0.2148], ["Ga", 0.0, 0.0, 0.2148], ["Ga", 0.1667, 0.3333, 0.2148], ["Ga", 0.3333, 0.6667, 0.2148], ["Ga", 0.3333, 0.1667, 0.2148], ["Ga", 0.5, 0.5, 0.2148], ["Ga", 0.6667, 0.8333, 0.2148], ["Ga", 0.5, 0.0, 0.2148], ["Ga", 0.6667, 0.3333, 0.2148], ["Ga", 0.8333, 0.6667, 0.2148], ["Ga", 0.8333, 0.1667, 0.2148], ["N", 0.1667, 0.6667, 0.2281], ["N", 0.3333, 1.0, 0.2281], ["N", 0.1667, 0.1667, 0.2281], ["N", 0.3333, 0.5, 0.2281], ["N", 0.5, 0.8333, 0.2281], ["N", 0.5, 0.3333, 0.2281], ["N", 0.6667, 0.6667, 0.2281], ["N", 0.8333, 1.0, 0.2281], ["N", 0.6667, 0.1667, 0.2281], ["N", 0.8333, 0.5, 0.2281], ["N", 0.0, 0.8333, 0.2281], ["N", 1.0, 0.3333, 0.2281], ["H", 0.3333, 1.0, 0.2492], ["H", 0.1667, 0.1667, 0.2492], ["H", 0.3333, 0.5, 0.2492], ["H", 0.5, 0.8333, 0.2492], ["H", 0.6667, 0.6667, 0.2492], ["H", 0.6667, 0.1667, 0.2492], ["H", 0.8333, 0.5, 0.2492], ["H", 0.0, 0.8333, 0.2492], ["H", 1.0, 0.3333, 0.2492], ["O", 0.2316, 0.5899, 0.8398], ["B", 0.9788, 0.0544, 0.6996], ["O", 0.1285, 0.3305, 0.6167], ["O", 0.7233, 0.4936, 0.7749], ["O", 0.9954, 0.2929, 0.9234], ["O", 0.7043, 0.9655, 0.6596], ["O", 0.4863, 0.5198, 0.9632], ["B", 0.6039, 0.2721, 0.6771], ["O", 0.0308, 0.8775, 0.761], ["O", 0.5822, 0.7358, 0.797], ["B", 0.7082, 0.278, 0.9461], ["B", 0.5815, 0.9003, 0.9486], ["B", 0.8685, 0.2555, 0.9096], ["O", 0.6412, 0.582, 0.8716], ["O", 0.2795, 0.5485, 0.7384], ["O", 0.951, 0.3365, 0.6993], ["B", 0.9588, 0.759, 0.6777], ["O", 0.7612, 0.2555, 0.9226], ["O", 0.631, 0.06, 0.8669], ["O", 0.2708, 0.3408, 0.7547], ["B", 0.6627, 0.4772, 0.8744], ["B", 0.6066, 0.1755, 0.6305], ["B", 0.5233, 0.4926, 0.7125], ["B", 0.7089, 0.5297, 0.6805], ["O", 0.587, 0.1744, 0.6582], ["O", 0.0905, 0.0917, 0.7859], ["O", 0.352, 0.6404, 0.9619], ["B", 0.3586, 0.3198, 0.6272], ["O", 0.1345, 0.5371, 0.7761], ["B", 0.7081, 0.5577, 0.752], ["O", 0.3861, 0.451, 0.7125], ["O", 0.1639, 0.5203, 0.8865], ["O", 0.5138, 0.0706, 0.6151], ["O", 0.9621, 0.4841, 0.6165], ["O", 0.4636, 0.8602, 0.6699], ["O", 0.9981, 0.8522, 0.6552], ["B", 0.8897, 0.7935, 0.7645], ["B", 0.3273, 0.8008, 0.677], ["B", 0.5878, 0.0798, 0.7454], ["O", 0.6809, 0.3538, 0.8137], ["B", 0.167, 0.3427, 0.643], ["B", 0.9462, 0.8335, 0.6278], ["B", 0.787, 0.2168, 0.7749], ["O", 0.1316, 0.33, 0.962], ["O", 0.0617, 0.7961, 0.6967], ["O", 0.0154, 0.9692, 0.6166], ["Hf", 0.1704, 0.0669, 0.6501], ["B", 0.7194, 0.9704, 0.6308], ["O", 0.6808, 0.3798, 0.88], ["B", 0.5824, 0.8638, 0.7269], ["B", 0.225, 0.2261, 0.8549], ["O", 0.0017, 0.9552, 0.9621], ["B", 0.1183, 0.0054, 0.7721], ["O", 0.2845, 0.2211, 0.8314], ["O", 0.079, 0.9422, 0.9029], ["O", 0.3756, 0.6998, 0.7772], ["O", 0.7174, 0.3049, 0.6182], ["O", 0.4933, 0.1135, 0.7558], ["B", 0.1145, 0.0687, 0.8926], ["B", 0.1255, 0.7176, 0.6998], ["B", 0.5949, 0.8886, 0.6769], ["O", 0.6126, 0.7731, 0.863], ["O", 0.1122, 0.375, 0.6646], ["O", 0.5647, 0.197, 0.9494], ["O", 0.9685, 0.4649, 0.74], ["O", 0.3735, 0.5237, 0.9228], ["B", 0.252, 0.5093, 0.8242], ["O", 0.5115, 0.9701, 0.9614], ["B", 0.8601, 0.3762, 0.6297], ["O", 0.9229, 0.3223, 0.7793], ["O", 0.3071, 0.0688, 0.6745], ["O", 0.5134, 0.2292, 0.6991], ["B", 0.3786, 0.1178, 0.6988], ["O", 0.9109, 0.0085, 0.7208], ["B", 0.755, 0.1806, 0.864], ["O", 0.6537, 0.8588, 0.9637], ["O", 0.7899, 0.2639, 0.8418], ["B", 0.2625, 0.5958, 0.7635], ["B", 0.2396, 0.623, 0.869], ["B", 0.985, 0.8202, 0.9619], ["O", 0.2293, 0.7623, 0.6567], ["O", 0.0531, 0.0988, 0.677], ["O", 0.5744, 0.8969, 0.9209], ["O", 0.7057, 0.1638, 0.7979], ["O", 0.8789, 0.1719, 0.964], ["O", 0.3092, 0.7051, 0.6165], ["B", 0.4785, 0.0585, 0.944], ["B", 0.245, 0.7685, 0.6284], ["O", 0.6675, 0.8456, 0.6177], ["B", 0.6244, 0.3891, 0.7917], ["O", 0.5862, 0.7898, 0.7494], ["O", 0.6158, 0.8387, 0.7015], ["O", 0.7197, 0.6994, 0.829], ["O", 0.7899, 0.0983, 0.6179], ["B", 0.009, 0.4387, 0.7647], ["O", 0.3029, 0.1719, 0.9641], ["O", 0.1201, 0.8325, 0.9616], ["O", 0.4544, 0.4419, 0.6175], ["O", 0.5412, 0.9617, 0.7301], ["O", 0.5909, 0.53, 0.6877], ["O", 0.2658, 0.3498, 0.8688], ["O", 0.2692, 0.7799, 0.7031], ["O", 0.7291, 0.1642, 0.7498], ["O", 0.7779, 0.3701, 0.9665], ["O", 0.3196, 0.1854, 0.6176], ["B", 0.6577, 0.6879, 0.8538], ["O", 0.3315, 0.7579, 0.8748], ["O", 0.3663, 0.0042, 0.9282], ["O", 0.2685, 0.0617, 0.7703], ["O", 0.8302, 0.6513, 0.6775], ["O", 0.7073, 0.4083, 0.6744], ["O", 0.2745, 0.4343, 0.8084], ["O", 0.0446, 0.5765, 0.6971], ["O", 0.8159, 0.6885, 0.7457], ["B", 0.3096, 0.4408, 0.7359], ["Hf", 0.532, 0.8715, 0.8818], ["B", 0.7098, 0.7497, 0.8035], ["O", 0.1883, 0.8413, 0.6159], ["B", 0.3592, 0.0761, 0.7492], ["B", 0.9811, 0.3474, 0.6714], ["B", 0.9901, 0.4586, 0.7128], ["O", 0.8246, 0.808, 0.7873], ["O", 0.8581, 0.712, 0.6169], ["B", 0.7225, 0.2599, 0.8181], ["B", 0.4056, 0.5629, 0.9502], ["O", 0.8765, 0.3226, 0.6535], ["O", 0.5903, 0.4915, 0.7364], ["Hf", 0.1997, 0.0262, 0.9374], ["Hf", 0.2846, 0.2616, 0.7916], ["O", 0.8628, 0.2175, 0.8832], ["O", 0.488, 0.3368, 0.7884], ["O", 0.8663, 0.6999, 0.9647], ["O", 0.2694, 0.3024, 0.6499], ["B", 0.5159, 0.7447, 0.7738], ["O", 0.1166, 0.1012, 0.8656], ["B", 0.9995, 0.2618, 0.9519], ["O", 0.1744, 0.1764, 0.9131], ["O", 0.3105, 0.0617, 0.7228], ["Hf", 0.208, 0.383, 0.9049]]}, "structure_after_r2scan": {"lattice_angstrom": [[9.567, 5.524, 0.0], [-9.567, 5.524, 0.0], [0.0, 0.0, 48.354]], "sites_fractional": [["Ga", 0.9967, 0.4988, 0.5795], ["Ga", 0.1684, 0.8315, 0.5787], ["Ga", 0.002, 0.9971, 0.5792], ["Ga", 0.1634, 0.3373, 0.5799], ["Ga", 0.3312, 0.6722, 0.5807], ["Ga", 0.3344, 0.165, 0.5794], ["Ga", 0.496, 0.4952, 0.5808], ["Ga", 0.667, 0.8353, 0.5812], ["Ga", 0.504, 0.0065, 0.5796], ["Ga", 0.674, 0.3313, 0.5783], ["Ga", 0.8354, 0.6713, 0.5806], ["Ga", 0.8322, 0.1571, 0.5805], ["N", 0.162, 0.6624, 0.5659], ["N", 0.3345, 0.0013, 0.5663], ["N", 0.1676, 0.1694, 0.5677], ["N", 0.3332, 0.5039, 0.5677], ["N", 0.5012, 0.8373, 0.5674], ["N", 0.5038, 0.331, 0.5676], ["N", 0.6628, 0.6642, 0.5687], ["N", 0.8368, 0.9953, 0.5661], ["N", 0.6726, 0.1668, 0.5654], ["N", 0.8311, 0.5038, 0.5667], ["N", 0.0028, 0.833, 0.5659], ["N", 0.9942, 0.3296, 0.5668], ["Ga", 0.1661, 0.6658, 0.5262], ["Ga", 0.3337, 0.0002, 0.5263], ["Ga", 0.1663, 0.1671, 0.5268], ["Ga", 0.3333, 0.5011, 0.5271], ["Ga", 0.5003, 0.834, 0.527], ["Ga", 0.5008, 0.3332, 0.5267], ["Ga", 0.6662, 0.6666, 0.5275], ["Ga", 0.8337, 0.9995, 0.5264], ["Ga", 0.6677, 0.1663, 0.526], ["Ga", 0.8333, 0.5011, 0.5264], ["Ga", 0.0004, 0.8332, 0.5262], ["Ga", 0.9985, 0.3324, 0.5267], ["N", 0.0, 0.5, 0.5133], ["N", 0.1667, 0.8333, 0.5133], ["N", 0.0, 0.0, 0.5133], ["N", 0.1667, 0.3333, 0.5133], ["N", 0.3333, 0.6667, 0.5133], ["N", 0.3333, 0.1667, 0.5133], ["N", 0.5, 0.5, 0.5133], ["N", 0.6667, 0.8333, 0.5133], ["N", 0.5, 0.0, 0.5133], ["N", 0.6667, 0.3333, 0.5133], ["N", 0.8333, 0.6667, 0.5133], ["N", 0.8333, 0.1667, 0.5133], ["Ga", 0.0, 0.5, 0.4728], ["Ga", 0.1667, 0.8333, 0.4728], ["Ga", 0.0, 0.0, 0.4728], ["Ga", 0.1667, 0.3333, 0.4728], ["Ga", 0.3333, 0.6667, 0.4728], ["Ga", 0.3333, 0.1667, 0.4728], ["Ga", 0.5, 0.5, 0.4728], ["Ga", 0.6667, 0.8333, 0.4728], ["Ga", 0.5, 0.0, 0.4728], ["Ga", 0.6667, 0.3333, 0.4728], ["Ga", 0.8333, 0.6667, 0.4728], ["Ga", 0.8333, 0.1667, 0.4728], ["N", 0.1667, 0.6667, 0.4596], ["N", 0.3333, 1.0, 0.4596], ["N", 0.1667, 0.1667, 0.4596], ["N", 0.3333, 0.5, 0.4596], ["N", 0.5, 0.8333, 0.4596], ["N", 0.5, 0.3333, 0.4596], ["N", 0.6667, 0.6667, 0.4596], ["N", 0.8333, 1.0, 0.4596], ["N", 0.6667, 0.1667, 0.4596], ["N", 0.8333, 0.5, 0.4596], ["N", 0.0, 0.8333, 0.4596], ["N", 1.0, 0.3333, 0.4596], ["Ga", 0.1667, 0.6667, 0.4191], ["Ga", 0.3333, 1.0, 0.4191], ["Ga", 0.1667, 0.1667, 0.4191], ["Ga", 0.3333, 0.5, 0.4191], ["Ga", 0.5, 0.8333, 0.4191], ["Ga", 0.5, 0.3333, 0.4191], ["Ga", 0.6667, 0.6667, 0.4191], ["Ga", 0.8333, 1.0, 0.4191], ["Ga", 0.6667, 0.1667, 0.4191], ["Ga", 0.8333, 0.5, 0.4191], ["Ga", 0.0, 0.8333, 0.4191], ["Ga", 1.0, 0.3333, 0.4191], ["N", 0.0, 0.5, 0.4059], ["N", 0.1667, 0.8333, 0.4059], ["N", 0.0, 0.0, 0.4059], ["N", 0.1667, 0.3333, 0.4059], ["N", 0.3333, 0.6667, 0.4059], ["N", 0.3333, 0.1667, 0.4059], ["N", 0.5, 0.5, 0.4059], ["N", 0.6667, 0.8333, 0.4059], ["N", 0.5, 0.0, 0.4059], ["N", 0.6667, 0.3333, 0.4059], ["N", 0.8333, 0.6667, 0.4059], ["N", 0.8333, 0.1667, 0.4059], ["Ga", 0.0, 0.5, 0.3654], ["Ga", 0.1667, 0.8333, 0.3654], ["Ga", 0.0, 0.0, 0.3654], ["Ga", 0.1667, 0.3333, 0.3654], ["Ga", 0.3333, 0.6667, 0.3654], ["Ga", 0.3333, 0.1667, 0.3654], ["Ga", 0.5, 0.5, 0.3654], ["Ga", 0.6667, 0.8333, 0.3654], ["Ga", 0.5, 0.0, 0.3654], ["Ga", 0.6667, 0.3333, 0.3654], ["Ga", 0.8333, 0.6667, 0.3654], ["Ga", 0.8333, 0.1667, 0.3654], ["N", 0.1667, 0.6667, 0.3522], ["N", 0.3333, 1.0, 0.3522], ["N", 0.1667, 0.1667, 0.3522], ["N", 0.3333, 0.5, 0.3522], ["N", 0.5, 0.8333, 0.3522], ["N", 0.5, 0.3333, 0.3522], ["N", 0.6667, 0.6667, 0.3522], ["N", 0.8333, 1.0, 0.3522], ["N", 0.6667, 0.1667, 0.3522], ["N", 0.8333, 0.5, 0.3522], ["N", 0.0, 0.8333, 0.3522], ["N", 1.0, 0.3333, 0.3522], ["H", 0.3333, 1.0, 0.3311], ["H", 0.1667, 0.1667, 0.3311], ["H", 0.3333, 0.5, 0.3311], ["H", 0.5, 0.8333, 0.3311], ["H", 0.6667, 0.6667, 0.3311], ["H", 0.6667, 0.1667, 0.3311], ["H", 0.8333, 0.5, 0.3311], ["H", 0.0, 0.8333, 0.3311], ["H", 1.0, 0.3333, 0.3311], ["Ga", 0.9953, 0.4998, 0.005], ["Ga", 0.1656, 0.8344, 0.0001], ["Ga", 0.0014, 0.9999, 0.0002], ["Ga", 0.1644, 0.3321, 0.9989], ["Ga", 0.3373, 0.6615, 0.9988], ["Ga", 0.3351, 0.1713, 0.0001], ["Ga", 0.4987, 0.5015, 0.9998], ["Ga", 0.666, 0.8334, 0.0001], ["Ga", 0.5024, 0.9959, 0.0011], ["Ga", 0.6715, 0.3374, 0.9999], ["Ga", 0.8325, 0.6687, 0.0013], ["Ga", 0.8351, 0.166, 0.0004], ["N", 0.1686, 0.6668, 0.0113], ["N", 0.3356, 0.9996, 0.0123], ["N", 0.1648, 0.1677, 0.0132], ["N", 0.3282, 0.4938, 0.0139], ["N", 0.4976, 0.8297, 0.0141], ["N", 0.5048, 0.3366, 0.0128], ["N", 0.6663, 0.6681, 0.0135], ["N", 0.8351, 0.9997, 0.0133], ["N", 0.6676, 0.1663, 0.0127], ["N", 0.8337, 0.5045, 0.0151], ["N", 0.0027, 0.8353, 0.015], ["N", 0.9996, 0.3355, 0.0138], ["Ga", 0.1686, 0.668, 0.0534], ["Ga", 0.3337, 0.0002, 0.0532], ["Ga", 0.166, 0.1669, 0.0534], ["Ga", 0.3324, 0.4987, 0.0535], ["Ga", 0.4997, 0.8325, 0.0538], ["Ga", 0.5008, 0.3343, 0.0532], ["Ga", 0.6663, 0.667, 0.0536], ["Ga", 0.8338, 0.9994, 0.0535], ["Ga", 0.6669, 0.1667, 0.0534], ["Ga", 0.8325, 0.5009, 0.0549], ["Ga", 0.0003, 0.834, 0.0543], ["Ga", 0.0006, 0.3327, 0.0542], ["N", 0.0, 0.5, 0.0669], ["N", 0.1667, 0.8333, 0.0669], ["N", 0.0, 0.0, 0.0669], ["N", 0.1667, 0.3333, 0.0669], ["N", 0.3333, 0.6667, 0.0669], ["N", 0.3333, 0.1667, 0.0669], ["N", 0.5, 0.5, 0.0669], ["N", 0.6667, 0.8333, 0.0669], ["N", 0.5, 0.0, 0.0669], ["N", 0.6667, 0.3333, 0.0669], ["N", 0.8333, 0.6667, 0.0669], ["N", 0.8333, 0.1667, 0.0669], ["Ga", 0.0, 0.5, 0.1074], ["Ga", 0.1667, 0.8333, 0.1074], ["Ga", 0.0, 0.0, 0.1074], ["Ga", 0.1667, 0.3333, 0.1074], ["Ga", 0.3333, 0.6667, 0.1074], ["Ga", 0.3333, 0.1667, 0.1074], ["Ga", 0.5, 0.5, 0.1074], ["Ga", 0.6667, 0.8333, 0.1074], ["Ga", 0.5, 0.0, 0.1074], ["Ga", 0.6667, 0.3333, 0.1074], ["Ga", 0.8333, 0.6667, 0.1074], ["Ga", 0.8333, 0.1667, 0.1074], ["N", 0.1667, 0.6667, 0.1207], ["N", 0.3333, 1.0, 0.1207], ["N", 0.1667, 0.1667, 0.1207], ["N", 0.3333, 0.5, 0.1207], ["N", 0.5, 0.8333, 0.1207], ["N", 0.5, 0.3333, 0.1207], ["N", 0.6667, 0.6667, 0.1207], ["N", 0.8333, 1.0, 0.1207], ["N", 0.6667, 0.1667, 0.1207], ["N", 0.8333, 0.5, 0.1207], ["N", 0.0, 0.8333, 0.1207], ["N", 1.0, 0.3333, 0.1207], ["Ga", 0.1667, 0.6667, 0.1611], ["Ga", 0.3333, 1.0, 0.1611], ["Ga", 0.1667, 0.1667, 0.1611], ["Ga", 0.3333, 0.5, 0.1611], ["Ga", 0.5, 0.8333, 0.1611], ["Ga", 0.5, 0.3333, 0.1611], ["Ga", 0.6667, 0.6667, 0.1611], ["Ga", 0.8333, 1.0, 0.1611], ["Ga", 0.6667, 0.1667, 0.1611], ["Ga", 0.8333, 0.5, 0.1611], ["Ga", 0.0, 0.8333, 0.1611], ["Ga", 1.0, 0.3333, 0.1611], ["N", 0.0, 0.5, 0.1744], ["N", 0.1667, 0.8333, 0.1744], ["N", 0.0, 0.0, 0.1744], ["N", 0.1667, 0.3333, 0.1744], ["N", 0.3333, 0.6667, 0.1744], ["N", 0.3333, 0.1667, 0.1744], ["N", 0.5, 0.5, 0.1744], ["N", 0.6667, 0.8333, 0.1744], ["N", 0.5, 0.0, 0.1744], ["N", 0.6667, 0.3333, 0.1744], ["N", 0.8333, 0.6667, 0.1744], ["N", 0.8333, 0.1667, 0.1744], ["Ga", 0.0, 0.5, 0.2148], ["Ga", 0.1667, 0.8333, 0.2148], ["Ga", 0.0, 0.0, 0.2148], ["Ga", 0.1667, 0.3333, 0.2148], ["Ga", 0.3333, 0.6667, 0.2148], ["Ga", 0.3333, 0.1667, 0.2148], ["Ga", 0.5, 0.5, 0.2148], ["Ga", 0.6667, 0.8333, 0.2148], ["Ga", 0.5, 0.0, 0.2148], ["Ga", 0.6667, 0.3333, 0.2148], ["Ga", 0.8333, 0.6667, 0.2148], ["Ga", 0.8333, 0.1667, 0.2148], ["N", 0.1667, 0.6667, 0.2281], ["N", 0.3333, 1.0, 0.2281], ["N", 0.1667, 0.1667, 0.2281], ["N", 0.3333, 0.5, 0.2281], ["N", 0.5, 0.8333, 0.2281], ["N", 0.5, 0.3333, 0.2281], ["N", 0.6667, 0.6667, 0.2281], ["N", 0.8333, 1.0, 0.2281], ["N", 0.6667, 0.1667, 0.2281], ["N", 0.8333, 0.5, 0.2281], ["N", 0.0, 0.8333, 0.2281], ["N", 1.0, 0.3333, 0.2281], ["H", 0.3333, 1.0, 0.2492], ["H", 0.1667, 0.1667, 0.2492], ["H", 0.3333, 0.5, 0.2492], ["H", 0.5, 0.8333, 0.2492], ["H", 0.6667, 0.6667, 0.2492], ["H", 0.6667, 0.1667, 0.2492], ["H", 0.8333, 0.5, 0.2492], ["H", 0.0, 0.8333, 0.2492], ["H", 1.0, 0.3333, 0.2492], ["O", 0.1743, 0.5676, 0.8442], ["B", 0.993, 0.0837, 0.702], ["O", 0.1352, 0.3535, 0.6167], ["O", 0.7445, 0.5432, 0.781], ["O", 0.988, 0.2651, 0.9213], ["O", 0.7417, 0.9884, 0.6599], ["O", 0.4865, 0.521, 0.9634], ["B", 0.6021, 0.2889, 0.6753], ["O", 0.0529, 0.9234, 0.7625], ["O", 0.6007, 0.7776, 0.7983], ["B", 0.7229, 0.3058, 0.9425], ["B", 0.5859, 0.9014, 0.9487], ["B", 0.87, 0.2658, 0.9093], ["O", 0.6812, 0.6053, 0.8689], ["O", 0.2978, 0.5921, 0.7412], ["O", 0.9537, 0.3845, 0.6984], ["B", 0.9893, 0.7646, 0.6796], ["O", 0.824, 0.3423, 0.9227], ["O", 0.5937, 0.0465, 0.8661], ["O", 0.3129, 0.3936, 0.7534], ["B", 0.6243, 0.4847, 0.881], ["B", 0.6033, 0.1796, 0.6303], ["B", 0.5698, 0.5497, 0.7156], ["B", 0.7364, 0.5491, 0.6812], ["O", 0.5792, 0.1836, 0.6577], ["O", 0.1041, 0.1453, 0.7828], ["O", 0.3542, 0.6439, 0.962], ["B", 0.3538, 0.3201, 0.6274], ["O", 0.1497, 0.6072, 0.7752], ["B", 0.7346, 0.5979, 0.7562], ["O", 0.4424, 0.5382, 0.7151], ["O", 0.141, 0.5061, 0.8919], ["O", 0.5173, 0.0692, 0.6153], ["O", 0.9584, 0.4884, 0.6163], ["O", 0.5017, 0.8911, 0.6672], ["O", 0.0062, 0.8505, 0.6567], ["B", 0.9121, 0.839, 0.7666], ["B", 0.3691, 0.8415, 0.6759], ["B", 0.619, 0.1384, 0.7504], ["O", 0.6822, 0.4149, 0.8226], ["B", 0.1624, 0.3483, 0.6432], ["B", 0.9511, 0.8328, 0.6293], ["B", 0.8046, 0.2908, 0.7836], ["O", 0.1242, 0.319, 0.9609], ["O", 0.0983, 0.8207, 0.6975], ["O", 0.0163, 0.9685, 0.618], ["Hf", 0.173, 0.0685, 0.6521], ["B", 0.7422, 0.9873, 0.631], ["O", 0.5768, 0.3732, 0.8932], ["B", 0.615, 0.9253, 0.7292], ["B", 0.2247, 0.239, 0.8546], ["O", 0.0099, 0.9623, 0.9619], ["B", 0.1367, 0.0556, 0.772], ["O", 0.2825, 0.248, 0.8302], ["O", 0.0933, 0.9461, 0.9023], ["O", 0.3947, 0.7479, 0.779], ["O", 0.7147, 0.3067, 0.6176], ["O", 0.513, 0.1587, 0.7597], ["B", 0.1304, 0.0735, 0.8921], ["B", 0.179, 0.7596, 0.7025], ["B", 0.6302, 0.9251, 0.6775], ["O", 0.6083, 0.7719, 0.8649], ["O", 0.1042, 0.374, 0.6654], ["O", 0.5939, 0.1911, 0.9388], ["O", 0.9684, 0.4883, 0.7411], ["O", 0.3772, 0.5286, 0.9228], ["B", 0.2102, 0.51, 0.8258], ["O", 0.521, 0.9759, 0.9616], ["B", 0.8562, 0.3803, 0.6296], ["O", 0.9356, 0.4071, 0.7866], ["O", 0.3143, 0.0893, 0.6771], ["O", 0.5251, 0.254, 0.6992], ["B", 0.3913, 0.1418, 0.7008], ["O", 0.937, 0.0704, 0.7244], ["B", 0.7103, 0.1738, 0.8687], ["O", 0.6568, 0.8565, 0.9634], ["O", 0.736, 0.2887, 0.8544], ["B", 0.2804, 0.6485, 0.7648], ["B", 0.2107, 0.6044, 0.873], ["B", 0.9896, 0.826, 0.9616], ["O", 0.2632, 0.7933, 0.657], ["O", 0.0541, 0.0969, 0.6783], ["O", 0.5742, 0.897, 0.921], ["O", 0.7261, 0.2371, 0.8068], ["O", 0.8679, 0.1789, 0.9633], ["O", 0.3161, 0.7097, 0.6166], ["B", 0.4937, 0.0582, 0.9411], ["B", 0.2598, 0.7805, 0.6287], ["O", 0.6806, 0.8605, 0.6182], ["B", 0.639, 0.4491, 0.7983], ["O", 0.6061, 0.8448, 0.7515], ["O", 0.6464, 0.8937, 0.704], ["O", 0.7441, 0.7451, 0.8295], ["O", 0.8105, 0.1136, 0.6175], ["B", 0.0198, 0.5014, 0.7671], ["O", 0.322, 0.1716, 0.9637], ["O", 0.1234, 0.835, 0.9616], ["O", 0.4489, 0.4424, 0.6176], ["O", 0.5911, 0.0348, 0.732], ["O", 0.6441, 0.583, 0.6913], ["O", 0.2533, 0.3577, 0.8694], ["O", 0.3238, 0.8384, 0.7025], ["O", 0.7533, 0.2239, 0.759], ["O", 0.7538, 0.3824, 0.9659], ["O", 0.3208, 0.1862, 0.6185], ["B", 0.6749, 0.7085, 0.8538], ["O", 0.318, 0.7354, 0.8771], ["O", 0.3724, 0.9979, 0.9277], ["O", 0.288, 0.1124, 0.7721], ["O", 0.877, 0.6387, 0.6818], ["O", 0.6965, 0.423, 0.669], ["O", 0.2474, 0.4575, 0.8073], ["O", 0.1195, 0.6202, 0.7043], ["O", 0.8416, 0.7275, 0.749], ["B", 0.3508, 0.5037, 0.7372], ["Hf", 0.5171, 0.8609, 0.8824], ["B", 0.7303, 0.7963, 0.8045], ["O", 0.1923, 0.843, 0.6162], ["B", 0.3802, 0.1194, 0.752], ["B", 0.9797, 0.3661, 0.6717], ["B", 0.0159, 0.4993, 0.7149], ["O", 0.8445, 0.86, 0.788], ["O", 0.8619, 0.7119, 0.6181], ["B", 0.7135, 0.3141, 0.8278], ["B", 0.4085, 0.5666, 0.9501], ["O", 0.872, 0.3295, 0.6537], ["O", 0.623, 0.5258, 0.7393], ["Hf", 0.2127, 0.0269, 0.9369], ["Hf", 0.2985, 0.31, 0.7913], ["O", 0.8144, 0.1863, 0.887], ["O", 0.5048, 0.401, 0.7931], ["O", 0.8697, 0.7071, 0.9646], ["O", 0.2607, 0.3017, 0.6495], ["B", 0.535, 0.7929, 0.7755], ["O", 0.1303, 0.1075, 0.8653], ["B", 0.9913, 0.2515, 0.9504], ["O", 0.1901, 0.1796, 0.913], ["O", 0.3301, 0.0915, 0.7256], ["Hf", 0.2077, 0.3788, 0.9072]]}, "definitions": "The barrier for holes is the channel's valence edge less the insulator's, and that for electrons is the insulator's conduction edge less the channel's. By our own rule, the glass's valence edge passes over one filled level for every 20 anions, which in oxides usually puts it 0.2 to 0.7 eV under the highest, and with nitrogen can put it further. Its conduction edge passes over up to as many empty levels that are spread over fewer than ten atoms.", "notes_on_the_results": {"known_limit": "Against 12 measured cases on GaN and SiC, ten of this method's conduction edges were within about 0.8 eV, as often high as low. MgO's was about 3 eV too low, and that of an oxide of Al and Ti 1.5 eV too high. So a change in the barrier for electrons between insulators was no better than predicting none. "}, "run_times": ["r²SCAN and HSE06 on the channel's crystal (4 atoms): 11 s on 16 vCPUs (Intel Xeon).", "melt, quench and vibrations of the glass with PET-MAD, 6 runs (125 atoms): 3,006 to 3,530 s each on 4 vCPUs (AMD EPYC, Intel Xeon).", "r²SCAN relaxation of the glass in the DFT code, 6 runs (125 atoms): 363 to 659 s each on 16 vCPUs (AMD EPYC).", "levels of the glass in the DFT code, once with HSE06 and twice with dielectric-dependent PBE0, 6 runs (125 atoms): 236 to 703 s each on 16 vCPUs (AMD EPYC, Intel Xeon).", "melt and quench of the insulator on the channel with PET-MAD, 10 runs (307 atoms): 1,235 to 3,859 s each on 16 vCPUs (AMD EPYC).", "r²SCAN relaxation of the stack in the DFT code, 10 runs (397 atoms): 432 to 1,212 s each on 16 vCPUs (AMD EPYC, Intel Xeon)."]}